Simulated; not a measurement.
{"formula": "CsYMnSe3", "space_group": "Cmcm", "property": "refractive index and optical absorption", "method": {"name": "r²SCAN+rVV10 by independent particles, moved to HSE06's gap, without excitons, local fields, phonons or spin–orbit coupling", "program": "dft", "known_error": "We have no test on magnets, and in our tests on 54 other crystals with direct gaps over 1.2 eV, it missed the refractive index measured below the gap by 3% on average."}, "notes": ["In a magnet one shift for all transitions is crude, and those within an ion's own shell, which colour many such crystals, are missing.", "The onsets share the error of HSE06's gap. In our tests on eight chalcogenides of divalent manganese, HSE06 missed the measured gap by 0.3 eV on average, and was about 1 eV too narrow in the one oxide.", "The remaining notes are on the crystal's structure and ground state.", "Without a U, the gap in r²SCAN+rVV10 of a compound with moments on an open d shell can be several times too narrow.", "r²SCAN+rVV10 can choose the wrong magnetic order, or give one to a crystal that really has none."], "values": {"refractive_index_at_long_wavelengths": 2.26, "electronic_permittivity": 5.1, "refractive_index_at_589_nm": 2.4, "refractive_index_at_589_nm_by_polarisation": {"along a": 2.44, "along b": 2.25, "along c": 2.49}, "birefringence_at_long_wavelengths": 0.168, "birefringence_at_589_nm": 0.241, "abbe_number": 11, "onset_of_direct_absorption_at_1_per_μm_eV": 3.17, "onset_above_band_gap_eV": 0.18, "onset_of_direct_absorption_at_10_per_μm_eV": 3.27, "direct_absorption_at_589_nm_per_μm": 0, "efficiency_of_an_ideal_solar_cell_0.5_μm_thick_by_direct_absorption_percent": 3.1}, "structure": {"cell": {"a": 4.17, "b": 15.766, "c": 11.017}, "sites": [["Cs", "4c", 0, 0.2601, 0.25], ["Y", "4a", 0, 0, 0], ["Mn", "4c", 0, 0.5404, 0.25], ["Se", "4c", 0, 0.9468, 0.25], ["Se", "8f", 0, 0.3804, 0.5553]], "relaxed_in": "r²SCAN+rVV10", "starting_structure": "a calculated one from the Materials Project"}, "ground_state": {"method": "r²SCAN+rVV10", "program": "dft", "energy_above_hull_meV_per_atom": 0, "magnetic_order": "antiferromagnetic"}, "notes_on_the_results": {"notes": ["Every transition is moved up by 0.87 eV, which makes the least direct gap 3.02 eV, as in HSE06. The band gap in HSE06 is 2.99 eV, and without phonons nothing is absorbed between the two.", "The transition across r²SCAN+rVV10's least direct gap is forbidden or nearly so: its Kane energy 2|p|²/m is under 0.01 eV. The first transition at that point whose mean Kane energy is 1 eV or more lies 1.56 eV higher.", "Some polarisation reaches 1 per μm at 3.15 eV, and at 3.31 eV all of them do, a spread of 0.16 eV. By axis, it is first reached at 3.16 eV along a, 3.31 eV along b and 3.15 eV along c.", "Up to 10 eV, the mean ε₂, smoothed by 0.1 eV, has peaks of 4.9 at 3.7 eV, 4.3 at 4.3 eV, 5.7 at 5.3 eV and 6.4 at 6.8 eV.", "Sunlight (AM1.5G) offers 1.9 mA/cm² above the band gap of 2.99 eV, of which a film 500 nm thick on a mirror, with no reflection at its front, absorbs 1.2. With only the radiative loss of a perfect absorber with that gap, a film's efficiency would be 3.1%."]}, "run_times": {"this_property": ["HSE06 single point with band energies (24 atoms, 12 k-points, bands at 9 k-points, spin-polarised): 2.0 min on 32 vCPUs (Intel Xeon).", "r²SCAN+rVV10 single point with independent-particle optics (24 atoms, 60 k-points, 333 bands, k·p interpolation between the k-points, spin-polarised): 2.5 min on 16 vCPUs (AMD EPYC).", "r²SCAN+rVV10 single point with independent-particle optics (24 atoms, 60 k-points, 1 k-point for the optics, 85 empty bands, spin-polarised): 46 s on 16 vCPUs (AMD EPYC).", "Together these used 1.9 vCPU-hours."]}}